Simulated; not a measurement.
{"formula": "RuBrF3", "space_group": "Cmmm", "property": "band gap", "method": {"name": "HSE06, without phonons or spin–orbit coupling", "program": "dft", "known_error": "In our one test on a magnet of a 4d or 5d metal HSE06's gap was about 2 eV wider than the measured one, and in 44 magnetic insulators of 3d metals it missed by 0.7 eV on average."}, "notes": ["Excitations within a partly filled d shell can absorb light far below this gap.", "Coordinates of k are in the reciprocal axes of the conventional cell.", "The remaining notes are on the crystal's structure and ground state.", "r²SCAN+rVV10 can choose the wrong magnetic order, or give one to a crystal that really has none."], "caution": "The crystal's structure or ground state is in some doubt; see the notes after the results.", "values": {"band_gap_eV": 2.73, "gap_type": "direct", "valence_top_at": "zone-boundary point k = (0, 1, 0.5)", "conduction_bottom_at": "zone-boundary point k = (0, 1, 0.5)", "least_direct_gap_eV": 2.73}, "structure": {"cell": {"a": 6.771, "b": 7.187, "c": 6.791}, "sites": [["Ru", "4k", 0, 0, 0.2686], ["Br", "4g", 0.2406, 0, 0], ["F", "4h", 0.1898, 0, 0.5], ["F", "8n", 0, 0.2581, 0.279]], "relaxed_in": "r²SCAN+rVV10", "starting_structure": "a calculated one from the Alexandria database"}, "ground_state": {"method": "r²SCAN+rVV10", "program": "dft", "energy_above_hull_meV_per_atom": 21, "band_gap_eV": 1.39, "magnetic_order": "antiferromagnetic"}, "notes_on_the_results": {"notes": ["The remaining notes are on the crystal's structure and ground state.", "The crystal's relaxation began in space group C2/m with 10 atoms in the primitive cell, and ended within 0.03 Å of the higher symmetry of space group Cmmm.", "The ground state leaves out spin–orbit coupling, which is strong on Ru, and can change or remove the moments, and with them the order and any gap."]}, "run_times": {"this_property": ["HSE06 single point with band energies (10 atoms, 45 k-points, bands at 7 k-points, spin-polarised): 35 s on 16 vCPUs (AMD EPYC)."]}}